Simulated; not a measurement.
{"formula": "ScMg3In4", "space_group": "I4/mmm", "property": "optical response and colour of a metal", "method": {"name": "r²SCAN", "program": "dft", "known_error": "In our tests on 21 metals, its reflectance near 633 nm missed the measured one by 4 percentage points in the median, but by 19 to 28 in copper, TiN and AuAl₂, and in an earlier test by 38 in VN."}, "notes": ["The spectrum is that of independent particles, without local fields or spin–orbit coupling. The free electrons' damping isn't calculated, but taken as 0.1 eV. The transitions between bands are smeared by 0.1 eV, and their lifetimes, which would smooth peaks and dips, are left out.", "A reflectance is a flat surface's at normal incidence, and the colour is that of its mirror reflection in daylight. They and ε are means over polarisations. The film is free-standing and has that mean ε, and the sunlight is AM1.5G. The sphere is far smaller than the wavelength, and a value for a range is a mean over photon energy.", "The lowest plasmon is taken as the first energy at which ε₁ rises through zero with an ε₂ under 2, or under 5 if that zero is sharp. The strongest peak of energy loss can lie far higher. Over 8 eV ε₁ often grazes zero, so the plasmon can be many eV wide, and another zero could have counted. Its energy hasn't been tested against measurement."], "values": {"unscreened_plasma_energy_of_free_electrons_eV": 5.6, "least_unscreened_plasma_energy_over_polarisations_eV": 5.2, "polarisation_of_plasmon_and_onset": "across c", "lowest_plasmon_eV": 11.92, "interband_onset_eV": null, "reflectance_percent": {"450 nm": 70, "550 nm": 72, "633 nm": 71, "650 nm": 71}, "permittivity_at_633_nm": {"ε1": -16, "ε2": 33}, "interband_ε2": {"0.5 eV": 80, "0.75 eV": 47, "1 eV": 57, "1.25 eV": 42, "1.5 eV": 42, "2 eV": 31, "3 eV": 14, "5 eV": 3.0}, "plasmonic_quality_−ε1/ε2_at_633_nm": 0.48, "colour_CIELAB": {"L*": 88, "a*": 0, "b*": 1, "C*": 1}, "sunlight_absorbed_by_an_opaque_piece_percent": 28, "daylight_through_a_10_nm_film_percent": 14, "width_of_hyperbolic_range_eV": 0.0, "absorption_of_a_small_sphere_in_water_um2_per_um3": {"400 to 700 nm": 10, "700 to 1350 nm": 3.0}, "mean_interband_ε2_from_800_to_2500_nm": 51}, "structure": {"cell": {"a": 4.547, "c": 17.234}, "sites": [["Sc", "2a", 0, 0, 0], ["Mg", "2b", 0, 0, 0.5], ["Mg", "4e", 0, 0, 0.2471], ["In", "8g", 0, 0.5, 0.1245]], "relaxed_in": "r²SCAN", "starting_structure": "a calculated one from the Alexandria database"}, "ground_state": {"method": "r²SCAN", "program": "dft", "energy_above_hull_meV_per_atom": 34, "magnetic_order": "none"}, "notes_on_the_results": {"notes": ["The free electrons' plasma energy is 5.60 eV (5.8 across c and 5.2 along c). The plasmon is given for light polarised across c, where the crystal conducts best. With the transitions between bands, the lowest plasmon lies at 11.92 eV, where that polarisation's ε₁ rises through zero and ε₂, with the free electrons' part, is 0.12.", "For light polarised across c, the ε₂ of the transitions between bands is already over 1 at 0.3 eV, the lowest energy that is looked at, so no onset is given. A clear window, in which it stays under 1 just above the plasmon, is looked for only where the plasmon lies under 5 eV.", "At 633 nm, depending on the polarisation, it reflects 70% across c and 74% along c, a contrast of 4 points.", "The absorption of a small sphere of it in water has no strong, clear peak between 0.5 and 5 eV, but rises to 84 μm² per μm³ by 5 eV. The sphere's plasmon needs ε₁ near −3.5 and a small ε₂."]}, "run_times": {"this_property": ["r²SCAN single point with independent-particle optics (8 atoms, 400 k-points, 200-point k-mesh for the optics, 105 bands, k·p interpolation between the k-points): 58 s on 4 vCPUs (AMD EPYC)."]}}